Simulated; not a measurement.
{"formula": "HfIrSb", "space_group": "F-43m", "property": "large polarons", "method": {"name": "r²SCAN, by Fröhlich's model and Feynman's solution of it, from the band masses, the Born charges and the vibrations at Γ", "program": "dft", "known_error": "In our tests on six simple semiconductors and halides, the electrons' coupling lay within 20% of the value that follows from measurements in five (listed by Devreese, arXiv:cond-mat/0004497) and was half of it in CuCl (whose measured phonon we took from memory), and holes, edges of d or f bands and compounds of Pb, Bi or Po weren't tested."}, "notes": ["Spin–orbit coupling is left out. Where an edge is made of the levels of Hf or Ir or Sb, other than s levels, it can change that carrier's mass severalfold, and the other values change with the mass.", "Masses are in electron masses, at the polar phonons' energy from each band edge, and α is the Fröhlich coupling. The model leaves out short-range forces, which can trap a carrier whatever its α.", "The remaining notes are on the crystal's structure and ground state.", "The gap in r²SCAN is typically 20 to 30% too narrow, by our tests.", "With spin–orbit coupling a gap in r²SCAN is usually too narrow, so it needn't be nearer the real one than the gap without."], "caution": "Some of these results are doubtful; see the notes after them.", "values": {"electron_frohlich_coupling": 0.22, "electron_polaron_binding_meV": 5.5, "electron_polaron_mass_m_e": 0.23, "hole_frohlich_coupling": 0.359, "hole_polaron_binding_meV": 9.1, "hole_polaron_mass_m_e": 0.56, "mean_longitudinal_polar_phonon_meV": 25}, "structure": {"cell": {"a": 6.299}, "sites": [["Hf", "4a", 0, 0, 0], ["Ir", "4c", 0.25, 0.25, 0.25], ["Sb", "4b", 0.5, 0.5, 0.5]], "relaxed_in": "r²SCAN", "starting_structure": "a calculated one from the Open Quantum Materials Database"}, "ground_state": {"method": "r²SCAN", "program": "dft", "energy_above_hull_meV_per_atom": 0, "magnetic_order": "none"}, "notes_on_the_results": {"notes": ["ε∞ is 14.30 and ε₀ is 20.1, and 1/ε∞ − 1/ε₀, as a mean over directions, is 0.0201. The longitudinal polar modes that screen most lie at about 25 meV.", "Electrons, at Γ: the conductivity mass is 0.22, and α uses ⟨√m⟩² = 0.22. Summed over the polar modes, α is 0.22, and with a mean phonon of 25 meV the length √(ħ/2mω) is 26.2 Å. The polaron is bound by 5.5 meV, and its mass is 0.23.", "Holes, at Γ: the conductivity mass is 0.52, and α uses ⟨√m⟩² = 0.59, over 3 bands. Summed over the polar modes, α is 0.36, and with a mean phonon of 25 meV the length √(ħ/2mω) is 16.1 Å. The polaron is bound by 9.1 meV, and its mass is 0.56. With the band's anisotropy, the coupling is taken to add to the polaron's mass as α = 0.41 would in a round band. By direction and band, the masses run from about 0.12 to 3.3 or more, so one mass stands for them only roughly.", "With so narrow a calculated gap, ε∞ and a light band's mass can be far off, and the polarons' values with them."]}, "run_times": {"this_property": ["r²SCAN DFPT Γ-point phonons, permittivity and Born charges with their ground state (3 atoms, 7×7×7 k-mesh, further k-points of its own for the field's response): 20 s on 4 vCPUs (AMD EPYC).", "r²SCAN single point with band energies, 2 runs (3 atoms, 5×5×5 k-mesh): 4 s (bands at 7 k-points) and 6 s (bands at 49 k-points) on 4 vCPUs (AMD EPYC).", "Together these used 2.0 vCPU-minutes."]}}